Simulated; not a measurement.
{"formula": "K2AcBiS4", "space_group": "P2/m", "property": "effective masses", "method": {"name": "r²SCAN+rVV10 without spin–orbit coupling or phonons, as the bare bands' conductivity masses, averaged over each edge's carriers at 300 K", "program": "The DFT code and BoltzTraP2 26.3.1", "known_error": "Without spin–orbit coupling, masses in compounds of Tl, Pb, Bi, Po or At can be far off, and in our tests on two lead chalcogenides were about four times the measured ones or more."}, "notes": ["A carrier's mass is the harmonic mean over directions.", "The distance to the next band is the least at one k-point, among the states within 0.1 eV of the edge.", "Spin–orbit coupling on its heavy atoms can change the masses markedly.", "Coordinates of k are in the reciprocal axes of the conventional cell.", "The remaining notes are on the crystal's structure and ground state.", "Without spin–orbit coupling, the gap in r²SCAN+rVV10 of a compound of Pb, Bi or Po can be far wider than the real one, as it is in PbTe and Bi₂Te₃.", "With spin–orbit coupling a gap in r²SCAN+rVV10 is usually too narrow, so it needn't be nearer the real one than the gap without."], "values": {"electron_mass_mₑ": 0.47, "electron_masses_by_direction_mₑ": {"along b": 0.2, "at 19° from the normal to the bc plane": 1.0, "at 19° from c": 2.4}, "electron_density_of_states_mass_mₑ": 0.98, "effective_density_of_conduction_states_at_300_K_per_cm3": 2.4e+19, "conduction_bottom_at": "zone-boundary point k = (0, 0, 0.5)", "distance_to_the_next_conduction_band_eV": 0.95, "hole_mass_mₑ": 1.5, "hole_masses_by_direction_mₑ": {"along a": 0.57, "along b": 4.7, "normal to the ab plane": 35}, "hole_density_of_states_mass_mₑ": 3.7, "effective_density_of_valence_states_at_300_K_per_cm3": 1.8e+20, "valence_top_at": "zone-boundary point k = (0, 0.5, 0)", "distance_to_the_next_valence_band_eV": 0.35}, "structure": {"cell": {"a": 7.362, "b": 4.267, "c": 7.721, "beta": 108.59}, "sites": [["K", "1a", 0, 0, 0], ["K", "1e", 0.5, 0.5, 0], ["Bi", "1f", 0, 0.5, 0.5], ["Ac", "1g", 0.5, 0, 0.5], ["S", "2m", 0.2282, 0, 0.7145], ["S", "2n", 0.2496, 0.5, 0.2815]], "relaxed_in": "r²SCAN+rVV10", "starting_structure": "a calculated one from the Alexandria database"}, "ground_state": {"method": "r²SCAN+rVV10", "program": "dft", "energy_above_hull_meV_per_atom": 8, "magnetic_order": "none"}, "run_times": {"this_property": ["r²SCAN+rVV10 single point with band energies, 5 runs (8 atoms, 48 k-points): from 8 s (bands at 72 k-points) to 26 s (bands at 320 k-points) on 16 vCPUs, summing to 92 s.", "BoltzTraP2, band interpolation and Boltzmann transport (8 atoms, 4 bands, 580 irreducible k-points): 9 s on 4 vCPUs (Intel Xeon).", "Together these used 25 vCPU-minutes."]}}